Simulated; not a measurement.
{"material": "amorphous SiO₂/largely crystalline HfO₂ with an oxide layer of 75% Al and 25% Po", "family": "dipole layers between amorphous silica and largely crystalline hafnia", "design": {"dopant": "Po", "codopant": "Al", "share": 75}, "added_cations_1e14_per_cm2": {"Al": 5.44, "Po": 1.81}, "method": "Learned potentials made this structure. NEP89 quenched the two films, and PET-MAD relaxed them, and then, with every mass set to 25 u, melted the middle of the stack at 5000 K, held it at 3200 K for 4.5 ps, cooled it to 1400 K in 9 ps and then to 100 K, and relaxed it. r²SCAN at 500 eV (PAW, Γ point, dipole correction) then relaxed it for up to 12 steps, towards 0.12 eV/Å. Atoms tagged 0 stayed where the potentials put them, and those tagged 2 moved as one body. The undoped stacks' and crystalline oxides' values were calculated beforehand in the DFT code, with the same PAW files. A threshold shift is the vacuum step of a blank, which is the same stack with a layer of HfO₂, less this stack's.", "check_against_measurements": "This method missed its check: for six elements, differences between mean shifts were 0.32 V off, where 0.25 was allowed and predicting no change gives 0.44. That supports a large change's direction, and not its size. The other quantities are unchecked. Measured with Al alone, in other stacks: +40 mV for each 10¹⁴/cm² (Suarez-Segovia et al., IEEE Electron Device Letters), and +0.12 V for 0.56 nm of its oxide (Zheng et al., IEEE Transactions on Electron Devices, 2022). No measured shift was compared for Po.", "limits": "There is no silicon channel, gate metal or fixed charge, and the layer was put at the interface by hand. The potentials have no explicit long-range electrostatics. PET-MAD's energies favour large dipoles more than r²SCAN's do, so it probably exaggerates differences between layers. The slab's free faces can set its gap. The melt's height is fixed by an assumed volume for each oxide, which the added thickness mostly repeats.", "note": "This is one small glass. Its step scatters from glass to glass by 0.6 to 1.2 V, depending on the layer, so only the mean of many is a prediction. A state's shares are as the DFT code divides it among the atoms, and another division would give other shares.", "zero_of_the_shifts": "The blank only adds HfO₂ to HfO₂, which should shift nothing, yet its vacuum step lies 0.26 ± 0.05 V from that of the stack with no layer, for an unknown cause. So the zero of these shifts is unsure by about that much, and those from the blank were mostly more negative than the measured ones.", "threshold_shift_of_all_cells_V": {"mean": -0.368, "standard_error": 0.079, "cells": 126, "mean_from_the_stack_with_no_layer": -0.106}, "r2SCAN": {"vacuum_step_hafnia_less_silica_eV": 0.533, "slab_gap_eV": 2.183, "highest_filled_state_shares": {"Si": 0.0, "O": 0.95, "Hf": 0.05, "Al": 0.0, "Po": 0.0}, "lowest_empty_state_shares": {"Si": 0.02, "O": 0.46, "Hf": 0.0, "Al": 0.01, "Po": 0.51}, "threshold_shift_V": -2.838, "largest_force_left_eV_per_angstrom": 0.066, "dopants": {"Al": {"effective_coordination_number": 4.17, "oxygen_bond_angstrom": 1.778, "share_of_its_oxygens_on_Si": 0.45, "share_of_its_oxygens_on_Hf": 0.5}, "Po": {"effective_coordination_number": 3.35, "oxygen_bond_angstrom": 2.013, "share_of_its_oxygens_on_Si": 0.86, "share_of_its_oxygens_on_Hf": 0.0}}, "Si_O_Si_bridges": 38, "oxygens_on_one_Si": 20, "O_O_bonds": 0}, "structure_from_the_learned_potentials": {"cell_angstrom": [10.5, 10.5, 29.0], "elements": "Si O Si Si Si O O Si O O Si O O O O O Si O Si O O O O Si O Si Si O O O O Si O O O Si Si Si O O O Si Si Si Si O Si O O O O O O Si O O Si O O O O O O O O O Si O O Si O O Hf Hf O O O O Hf O Hf O O O O O O O Hf O O O O Hf Hf O O O Hf Hf O O Hf Hf O O O Hf O O O O O O O Hf Hf O Hf O O O O O O O O Hf O Hf O Hf Hf O O Hf O Hf O Hf O Hf Hf O Al O O O O O O O Al O Al Al O O Al O O Al O Po Po", "tags": "000101000001100001110101011000110100001110110110101011000011010011101011212221211122111211212222122122212211221122212211112211121211211221221111111111111111111111111", "positions_angstrom": [[4.517, 4.554, 6.302], [3.075, 4.313, 6.996], [4.161, 9.939, 6.319], [2.871, 6.58, 13.755], [8.043, 7.101, 6.385], [4.291, 0.519, 10.354], [4.951, 3.144, 5.646], [3.866, 0.668, 8.8], [1.1, 3.578, 8.662], [8.564, 9.489, 8.751], [5.426, 1.963, 6.663], [8.693, 10.376, 11.386], [0.14, 3.269, 13.243], [9.339, 2.092, 8.39], [1.422, 2.11, 6.555], [8.844, 5.83, 5.788], [1.598, 0.598, 7.136], [4.399, 6.76, 13.294], [0.771, 7.508, 11.864], [5.961, 4.99, 14.771], [9.036, 8.365, 6.447], [7.125, 4.235, 16.696], [6.899, 2.22, 7.228], [6.144, 5.52, 16.344], [2.257, 0.732, 8.614], [5.032, 9.699, 11.05], [8.034, 9.321, 10.296], [7.51, 6.721, 7.883], [4.508, 1.939, 8.017], [8.569, 0.456, 6.494], [9.976, 6.567, 12.155], [8.363, 6.975, 12.268], [5.689, 4.797, 7.409], [2.855, 10.498, 13.431], [2.621, 10.382, 6.1], [6.006, 6.187, 8.181], [9.541, 4.578, 6.504], [8.461, 1.982, 7.009], [4.063, 8.426, 10.929], [5.514, 6.261, 9.701], [8.196, 7.842, 10.875], [9.264, 9.726, 7.284], [4.369, 0.069, 13.94], [3.056, 4.36, 11.884], [1.624, 3.633, 7.109], [0.422, 1.195, 11.565], [10.184, 10.363, 12.071], [5.227, 0.574, 5.848], [6.441, 9.664, 10.279], [0.638, 4.596, 6.245], [8.245, 7.829, 13.621], [5.017, 7.252, 7.461], [1.711, 2.339, 17.969], [1.52, 7.49, 16.113], [9.304, 4.631, 8.138], [4.519, 5.859, 5.311], [5.155, 7.275, 5.834], [0.322, 10.137, 7.328], [10.377, 10.311, 13.717], [2.668, 6.598, 15.368], [6.736, 7.377, 5.45], [7.155, 5.896, 12.271], [4.384, 8.617, 5.413], [4.37, 9.854, 7.959], [2.153, 3.073, 11.579], [10.043, 3.467, 10.637], [0.53, 2.793, 11.786], [8.979, 3.137, 5.987], [2.385, 5.156, 13.107], [10.008, 3.449, 9.023], [1.79, 7.656, 13.154], [3.351, 5.059, 10.477], [3.665, 2.888, 22.168], [2.086, 6.494, 19.552], [8.908, 1.477, 21.683], [3.667, 1.516, 23.643], [1.918, 4.006, 21.866], [2.073, 10.086, 18.387], [0.166, 2.891, 22.164], [7.28, 0.321, 19.315], [5.641, 1.406, 19.564], [1.98, 4.908, 18.266], [5.413, 1.477, 21.682], [3.663, 6.776, 23.614], [9.179, 7.96, 17.868], [0.08, 0.096, 19.96], [8.858, 2.984, 18.186], [1.92, 9.262, 21.854], [5.339, 6.838, 19.343], [4.498, 0.428, 18.314], [7.165, 4.336, 23.687], [7.196, 3.166, 13.299], [3.662, 4.334, 23.689], [0.168, 8.146, 22.135], [5.413, 5.484, 23.252], [8.914, 4.003, 21.872], [6.932, 6.903, 16.308], [3.671, 9.572, 23.673], [8.918, 0.221, 23.26], [0.221, 9.211, 18.48], [5.413, 4.004, 21.877], [0.167, 4.336, 23.681], [7.168, 8.142, 22.139], [9.525, 0.738, 15.692], [0.164, 6.776, 23.606], [5.411, 6.731, 21.66], [3.578, 2.462, 19.954], [8.731, 6.82, 19.478], [5.422, 9.26, 21.858], [1.917, 6.736, 21.656], [1.688, 7.572, 17.751], [3.561, 7.867, 20.04], [7.162, 1.518, 23.644], [0.169, 9.573, 23.673], [0.167, 1.517, 23.634], [8.924, 1.346, 19.507], [3.669, 8.143, 22.136], [7.162, 6.776, 23.615], [0.219, 3.857, 18.281], [7.059, 7.873, 20.05], [5.643, 2.999, 18.351], [8.481, 9.636, 15.608], [8.909, 6.732, 21.657], [7.172, 9.573, 23.678], [4.903, 8.097, 17.866], [0.239, 7.893, 20.024], [1.878, 9.072, 15.773], [1.917, 5.484, 23.245], [3.885, 5.409, 19.693], [7.162, 2.89, 22.17], [0.279, 2.663, 20.003], [3.784, 3.87, 18.157], [8.915, 5.484, 23.247], [10.223, 5.447, 19.308], [7.212, 5.495, 19.082], [5.42, 0.222, 23.262], [1.921, 1.479, 21.681], [8.611, 7.66, 15.566], [8.918, 9.261, 21.855], [1.921, 0.222, 23.259], [4.548, 9.952, 15.398], [1.865, 1.221, 19.599], [3.787, 9.5, 17.244], [7.305, 2.768, 20.107], [1.889, 2.554, 16.206], [0.551, 3.734, 16.137], [9.752, 0.433, 17.643], [4.659, 4.096, 12.44], [4.939, 5.492, 17.407], [3.464, 3.208, 16.308], [8.802, 5.085, 14.759], [1.575, 6.941, 10.596], [10.018, 3.863, 14.729], [4.88, 1.661, 13.99], [5.695, 5.611, 13.14], [1.529, 10.218, 14.46], [0.389, 9.041, 11.496], [1.132, 1.125, 15.479], [7.529, 3.872, 14.959], [5.293, 10.072, 12.623], [0.055, 7.144, 15.634], [7.259, 3.796, 18.503], [8.755, 2.496, 15.206], [3.439, 6.921, 9.673], [5.787, 2.301, 12.311]]}, "structure_after_r2SCAN": {"cell_angstrom": [10.5, 10.5, 29.0], "elements": "Si O Si Si Si O O Si O O Si O O O O O Si O Si O O O O Si O Si Si O O O O Si O O O Si Si Si O O O Si Si Si Si O Si O O O O O O Si O O Si O O O O O O O O O Si O O Si O O Hf Hf O O O O Hf O Hf O O O O O O O Hf O O O O Hf Hf O O O Hf Hf O O Hf Hf O O O Hf O O O O O O O Hf Hf O Hf O O O O O O O O Hf O Hf O Hf Hf O O Hf O Hf O Hf O Hf Hf O Al O O O O O O O Al O Al Al O O Al O O Al O Po Po", "tags": "000101000001100001110101011000110100001110110110101011000011010011101011212221211122111211212222122122212211221122212211112211121211211221221111111111111111111111111", "positions_angstrom": [[4.517, 4.554, 6.302], [3.075, 4.313, 6.996], [4.161, 9.939, 6.319], [2.816, 6.481, 13.512], [8.043, 7.101, 6.385], [4.283, 0.498, 10.344], [4.951, 3.144, 5.646], [3.866, 0.668, 8.8], [1.1, 3.578, 8.662], [8.564, 9.489, 8.751], [5.426, 1.963, 6.663], [8.541, 10.326, 11.35], [0.175, 3.105, 13.151], [9.339, 2.092, 8.39], [1.422, 2.11, 6.555], [8.844, 5.83, 5.788], [1.598, 0.598, 7.136], [4.323, 6.648, 12.976], [0.667, 7.428, 11.585], [5.887, 4.93, 14.529], [9.036, 8.365, 6.447], [7.081, 4.238, 16.454], [6.899, 2.22, 7.228], [6.071, 5.496, 16.098], [2.257, 0.732, 8.614], [4.949, 9.586, 10.956], [7.945, 9.254, 10.246], [7.51, 6.721, 7.883], [4.508, 1.939, 8.017], [8.569, 0.456, 6.494], [9.923, 6.438, 11.904], [8.328, 6.862, 12.11], [5.689, 4.797, 7.409], [2.806, 10.488, 13.214], [2.621, 10.382, 6.1], [6.006, 6.187, 8.181], [9.541, 4.578, 6.504], [8.461, 1.982, 7.009], [3.896, 8.402, 10.706], [5.438, 6.211, 9.669], [8.129, 7.757, 10.731], [9.264, 9.726, 7.284], [4.308, -0.023, 13.776], [3.018, 4.231, 11.764], [1.624, 3.633, 7.109], [0.317, 1.108, 11.347], [10.077, 10.302, 11.931], [5.227, 0.574, 5.848], [6.346, 9.545, 10.157], [0.638, 4.596, 6.245], [8.239, 7.763, 13.424], [5.017, 7.252, 7.461], [1.7, 2.356, 17.734], [1.452, 7.497, 15.853], [9.304, 4.631, 8.138], [4.519, 5.859, 5.311], [5.155, 7.275, 5.834], [0.322, 10.137, 7.328], [10.333, 10.306, 13.548], [2.635, 6.65, 15.11], [6.736, 7.377, 5.45], [7.125, 5.785, 12.067], [4.384, 8.617, 5.413], [4.37, 9.854, 7.959], [2.142, 2.927, 11.429], [10.016, 3.459, 10.62], [0.523, 2.676, 11.681], [8.979, 3.137, 5.987], [2.36, 4.982, 13.021], [10.008, 3.449, 9.023], [1.76, 7.494, 12.797], [3.166, 5.055, 10.398], [3.607, 2.884, 21.915], [2.049, 6.503, 19.315], [8.851, 1.473, 21.43], [3.61, 1.511, 23.389], [1.86, 4.001, 21.613], [1.999, 10.086, 18.163], [0.109, 2.887, 21.91], [7.223, 0.314, 19.07], [5.586, 1.403, 19.319], [1.916, 4.921, 18.04], [5.356, 1.473, 21.429], [3.605, 6.771, 23.36], [9.129, 7.944, 17.588], [0.012, 0.087, 19.72], [8.804, 2.976, 17.937], [1.862, 9.258, 21.601], [5.31, 6.812, 19.118], [4.445, 0.373, 18.109], [7.108, 4.332, 23.433], [7.175, 3.104, 13.082], [3.604, 4.329, 23.435], [0.111, 8.141, 21.881], [5.356, 5.479, 22.999], [8.856, 3.998, 21.618], [6.86, 6.877, 16.012], [3.614, 9.567, 23.419], [8.861, 0.217, 23.007], [0.165, 9.22, 18.248], [5.356, 3.999, 21.623], [0.11, 4.332, 23.428], [7.111, 8.138, 21.885], [9.467, 0.738, 15.484], [0.107, 6.771, 23.353], [5.353, 6.726, 21.407], [3.53, 2.457, 19.7], [8.673, 6.818, 19.238], [5.365, 9.256, 21.604], [1.86, 6.731, 21.403], [1.676, 7.588, 17.48], [3.5, 7.877, 19.764], [7.105, 1.513, 23.39], [0.112, 9.569, 23.419], [0.11, 1.512, 23.38], [8.854, 1.34, 19.271], [3.612, 8.139, 21.883], [7.105, 6.772, 23.362], [0.162, 3.854, 18.069], [7.011, 7.864, 19.792], [5.586, 2.981, 18.081], [8.415, 9.645, 15.362], [8.852, 6.728, 21.404], [7.114, 9.568, 23.424], [4.903, 8.059, 17.63], [0.176, 7.884, 19.756], [1.735, 9.086, 15.523], [1.859, 5.479, 22.992], [3.837, 5.396, 19.454], [7.105, 2.885, 21.916], [0.231, 2.648, 19.753], [3.717, 3.86, 17.931], [8.858, 5.479, 22.994], [10.131, 5.431, 19.066], [7.155, 5.488, 18.82], [5.363, 0.217, 23.008], [1.864, 1.475, 21.428], [8.558, 7.681, 15.405], [8.86, 9.256, 21.602], [1.863, 0.217, 23.005], [4.43, 9.874, 15.232], [1.807, 1.226, 19.364], [3.712, 9.426, 17.101], [7.243, 2.766, 19.846], [1.846, 2.603, 15.98], [0.495, 3.765, 15.94], [9.694, 0.424, 17.408], [4.647, 3.97, 12.176], [4.872, 5.472, 17.155], [3.414, 3.258, 16.041], [8.756, 5.029, 14.455], [1.401, 6.998, 10.208], [9.965, 3.82, 14.545], [4.887, 1.55, 13.788], [5.646, 5.528, 12.9], [1.485, 10.289, 14.274], [0.226, 8.968, 11.331], [1.088, 1.175, 15.272], [7.478, 3.849, 14.736], [5.237, 9.87, 12.524], [0.0, 7.098, 15.371], [7.203, 3.782, 18.255], [8.691, 2.481, 15.017], [3.338, 6.85, 9.531], [5.789, 2.198, 12.158]]}, "run_times": ["melt and quench of 2 cells with the learned potential PET-MAD, 64 runs (165 atoms): 3,810 to 7,407 s each on 4 vCPUs (AMD EPYC).", "r²SCAN relaxation, 127 runs (165 atoms): 298 to 1,766 s each on 16 vCPUs (AMD EPYC, Intel Xeon).", "HSE06 single point, 4 runs (165 atoms): 636 to 881 s each on 16 vCPUs (AMD EPYC, Intel Xeon)."]}